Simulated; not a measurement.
{"formula": "Ca3Ga2Sn2", "space_group": "Immm", "property": "plasma frequency and Fermi velocity", "method": {"name": "r²SCAN", "program": "The DFT code and BoltzTraP2 26.3.1", "known_error": "In our tests on 28 metals, its plasma frequencies missed the measured ones by 13% in the median and were mostly too high, most of all in the magnets Fe and FeSn, at 1.7 and 2.6 times the measured."}, "notes": ["BoltzTraP2 interpolated the bands from 192 irreducible k-points. The sums over the Fermi surface are at 300 K, without spin–orbit coupling. The plasma frequency is Drude's, unscreened. All electrons are taken to have one mean free path λ, which isn't calculated. Correlations that make electrons heavier are left out."], "structure": {"cell": {"a": 4.338, "b": 4.659, "c": 18.908}, "sites": [["Ca", "2a", 0, 0, 0], ["Ca", "4j", 0.5, 0, 0.181], ["Ga", "4i", 0, 0, 0.4369], ["Sn", "4j", 0.5, 0, 0.355]], "relaxed_in": "r²SCAN", "starting_structure": "a calculated one from the Open Quantum Materials Database"}, "values": {"plasma_frequency_eV": 2.7, "rms_fermi_velocity_1e5_m_per_s": 5.51, "resistivity_times_mean_free_path_1e-16_ohm_m2": 38.6, "lowest_plasma_frequency_eV": 1.43, "highest_plasma_frequency_eV": 3.16, "resistivity_times_mean_free_path_along_best_axis_1e-16_ohm_m2": 25.4, "resistivity_times_mean_free_path_along_worst_axis_1e-16_ohm_m2": 147}, "ground_state": {"method": "r²SCAN", "program": "dft", "energy_above_hull_meV_per_atom": 10, "magnetic_order": "none"}, "notes_on_the_results": {"notes": ["The plasma frequency is 3.16 eV along a, 3.13 along b and 1.43 along c, with a root mean square of 2.70. On their own k-mesh, these sums have 0.25 states per eV and atom at the Fermi level.", "The resistivity times λ is 25.4 × 10⁻¹⁶ Ω m² along a, 31.7 along b and 147 along c, with a harmonic mean of 38.6."]}, "run_times": {"this_property": ["r²SCAN single point with band energies (7 atoms, 243 k-points, bands at 76 k-points): 18 s on 4 vCPUs (AMD EPYC).", "r²SCAN single point with band energies, 2 runs (7 atoms, 243 k-points): 7 s (bands at 192 k-points) and 11 s (bands at 320 k-points) on 16 vCPUs (AMD EPYC).", "BoltzTraP2, band interpolation and Boltzmann transport, 2 runs (7 atoms, 3 bands): 4 s (76 irreducible k-points) and 4 s (192 irreducible k-points) on 4 vCPUs (AMD EPYC).", "Together these used 6.5 vCPU-minutes."]}}